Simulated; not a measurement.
{"formula": "Ca3Pd7Ag2", "space_group": "R-3m", "property": "plasma frequency and Fermi velocity", "method": {"name": "r²SCAN", "program": "The DFT code and BoltzTraP2 26.3.1", "known_error": "In our tests on 28 metals, its plasma frequencies missed the measured ones by 13% in the median and were mostly too high, most of all in the magnets Fe and FeSn, at 1.7 and 2.6 times the measured."}, "notes": ["BoltzTraP2 interpolated the bands from 290 irreducible k-points. The sums over the Fermi surface are at 300 K, without spin–orbit coupling. The plasma frequency is Drude's, unscreened. All electrons are taken to have one mean free path λ, which isn't calculated. Correlations that make electrons heavier are left out."], "values": {"plasma_frequency_eV": 3.48, "rms_fermi_velocity_1e5_m_per_s": 4.99, "resistivity_times_mean_free_path_1e-16_ohm_m2": 21.5, "lowest_plasma_frequency_eV": 2.88, "highest_plasma_frequency_eV": 3.74, "resistivity_times_mean_free_path_along_best_axis_1e-16_ohm_m2": 18.9, "resistivity_times_mean_free_path_along_worst_axis_1e-16_ohm_m2": 30.0}, "structure": {"cell": {"a": 5.417, "c": 26.658}, "sites": [["Ca", "3a", 0, 0, 0], ["Ca", "6c", 0, 0, 0.1398], ["Pd", "3b", 0, 0, 0.5], ["Pd", "18h", 0.1654, 0.8346, 0.2482], ["Ag", "6c", 0, 0, 0.3335]], "relaxed_in": "r²SCAN", "starting_structure": "a calculated one from the Alexandria database"}, "ground_state": {"method": "r²SCAN", "program": "dft", "energy_above_hull_meV_per_atom": 9, "magnetic_order": "none"}, "notes_on_the_results": {"notes": ["The plasma frequency is 3.74 eV in the ab plane and 2.88 along c, with a root mean square of 3.48. On their own k-mesh, these sums have 0.35 states per eV and atom at the Fermi level.", "The resistivity times λ is 18.9 × 10⁻¹⁶ Ω m² in the ab plane and 30.0 along c, with a harmonic mean of 21.5."]}, "run_times": {"this_property": ["r²SCAN single point with band energies, 5 runs (12 atoms, 242 k-points): from 10 s (bands at 48 k-points) to 29 s (bands at 290 k-points) on 16 vCPUs (AMD EPYC), summing to 1.8 min.", "BoltzTraP2, band interpolation and Boltzmann transport, 3 runs (12 atoms, 7 bands): from 4 s (48 irreducible k-points) to 5 s (98 irreducible k-points) on 4 vCPUs (AMD EPYC), summing to 13 s.", "Together these used 30 vCPU-minutes."]}}